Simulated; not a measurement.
{"formula": "Ta2FePtSn2", "space_group": "I-42d", "property": "Seebeck coefficient against doping and temperature", "of": {"carriers": "electrons"}, "method": {"name": "Boltzmann equation at a constant relaxation time, on r²SCAN's bands with spin–orbit coupling", "program": "The DFT code and BoltzTraP2 26.3.1", "known_error": "In our tests on 18 doped crystals with gaps under 1 eV in r²SCAN, it missed 76 measured coefficients by 24 μV/K in the median, and nine in ten by under 100."}, "notes": ["BoltzTraP2 interpolated the bands from 112 k-points that symmetry leaves distinct, and misses further points near the edges by about 2 meV.", "In an intermetallic compound of a transition metal, HSE06 can make the gap far too wide.", "Each mass is that of one parabolic band with as many electrons and the same conductivity or Seebeck coefficient. Those are of the electrons alone, and count the undoped crystal's own among them.", "The values without an axis are for grains of all orientations side by side.", "While one sign of carrier conducts, the coefficient depends on how the relaxation time changes with energy, and not on its length. The second set of values has scattering in proportion to the density of states, which in doped crystals missed measurements by more, nearly always falling short, and sometimes had the wrong sign.", "Doping only moves the Fermi level in the static crystal's bands, which is crude at 10²¹ per cm³. Phonon drag and polarons are left out, and whether the crystal can be so doped or so heated isn't calculated.", "The remaining notes are on the crystal's structure and ground state.", "r²SCAN puts the magnetic metals Cr, Fe and Co too low in energy beside many of their compounds, so one that has been made can seem unstable, most of all where that element is among its competing phases.", "In an intermetallic compound, boride, carbide or silicide of a transition metal, the gap in r²SCAN can be too wide as well as too narrow."], "caution": "Some of these results are doubtful; see the notes after them.", "values": {"net_doping_per_cm3": [1e+18, 1e+19, 1e+20, 1e+21], "seebeck_coefficient_microvolt_per_K": {"300 K": [-477, -282, -113, -33], "600 K": [-575, -379, -194, -78], "900 K": [-404, -447, -264, -123]}, "seebeck_coefficient_with_scattering_by_density_of_states_microvolt_per_K": {"300 K": [-417, -224, -62, 28], "600 K": [-506, -309, -122, 19], "900 K": [-495, -368, -177, -12]}, "seebeck_coefficient_by_axis_microvolt_per_K": {"a": {"300 K": [-479, -284, -114, -41], "600 K": [-580, -383, -199, -88], "900 K": [-348, -454, -273, -134]}, "c": {"300 K": [-472, -278, -110, -14], "600 K": [-566, -369, -182, -49], "900 K": [-551, -433, -243, -93]}}, "conductivity_over_relaxation_time_1e18_per_ohm_m_s": {"300 K": [0.064, 0.63, 5.6, 26], "600 K": [0.049, 0.48, 4.4, 24], "900 K": [0.066, 0.34, 3.2, 20]}, "conductivity_over_relaxation_time_by_axis_1e18_per_ohm_m_s": {"a": {"300 K": [0.063, 0.62, 5.5, 28], "600 K": [0.049, 0.49, 4.4, 26], "900 K": [0.072, 0.36, 3.3, 22]}, "c": {"300 K": [0.066, 0.65, 5.6, 21], "600 K": [0.048, 0.48, 4.2, 19], "900 K": [0.054, 0.32, 2.9, 16]}}, "undoped_seebeck_coefficient_microvolt_per_K": {"600 K": -424, "900 K": -222}, "undoped_seebeck_coefficient_with_scattering_by_density_of_states_microvolt_per_K": {"600 K": -761, "900 K": -493}, "undoped_seebeck_coefficient_by_axis_microvolt_per_K": {"a": {"600 K": -288, "900 K": -126}, "c": {"600 K": -807, "900 K": -535}}, "undoped_conductivity_over_relaxation_time_1e18_per_ohm_m_s": {"600 K": 0.0015, "900 K": 0.05}, "undoped_conductivity_over_relaxation_time_by_axis_1e18_per_ohm_m_s": {"a": {"600 K": 0.0016, "900 K": 0.058}, "c": {"600 K": 0.0011, "900 K": 0.035}}, "undoped_carriers_of_each_sign_per_cm3": {"600 K": 2.3e+16, "900 K": 1e+18}, "fermi_level_above_the_conduction_band_bottom_eV": {"300 K": [-0.08, -0.02, 0.07, 0.26], "600 K": [-0.22, -0.1, 0.03, 0.23], "900 K": [-0.37, -0.22, -0.04, 0.19]}, "conductivity_mass_in_electron_masses": {"300 K": [0.44, 0.45, 0.51, 1.1], "600 K": [0.58, 0.58, 0.64, 1.2], "900 K": [0.82, 0.83, 0.89, 1.4]}, "seebeck_mass_in_electron_masses": {"300 K": [0.88, 0.88, 0.9, 1.1], "600 K": [0.95, 0.95, 0.98, 1.3], "900 K": [1.1, 1.1, 1.2, 1.6]}, "highest_power_factor_over_relaxation_time_1e10_W_per_m_K2_s": {"300 K": 7.4, "600 K": 17, "900 K": 31}, "doping_at_that_power_factor_per_cm3": {"300 K": 6e+19, "600 K": 2e+20, "900 K": 1e+21}, "seebeck_coefficient_at_that_power_factor_microvolt_per_K": {"300 K": -149, "600 K": -154, "900 K": -123}, "gap_of_these_bands_eV": 0.94}, "structure": {"cell": {"a": 6.107, "c": 12.094}, "sites": [["Ta", "8d", 0.2348, 0.25, 0.125], ["Fe", "4a", 0, 0, 0], ["Pt", "4b", 0, 0, 0.5], ["Sn", "8d", 0.7638, 0.25, 0.125]], "relaxed_in": "r²SCAN", "starting_structure": "a calculated one from the Open Quantum Materials Database"}, "ground_state": {"method": "r²SCAN", "program": "dft", "energy_above_hull_meV_per_atom": 9, "magnetic_order": "none"}, "notes_on_the_results": {"notes": ["The undoped crystal's own electrons and holes change the coefficient by 10 μV/K or more up to 10¹⁸ per cm³ at 900 K, and the second set's often at heavier doping and lower temperature too. Those values hang on the gap, and on giving electrons and holes the same relaxation time. HSE06 gives these bands a gap of 1.33 eV.", "The bands have a gap of 0.94 eV, against a gap of 1.00 eV without spin–orbit coupling.", "Within 0.3 eV of their bottom, the conduction bands have minima at the zone-boundary point k = (0, 0, 1) (one valley, shared by 2 bands), at Γ (one valley, 0.01 eV higher) and at the zone-boundary point k = (0, 0, 1) (one valley, shared by 2 bands, 0.29 eV higher). Here k is in the reciprocal axes of the conventional cell. Valleys with a barrier of under 15 meV between them count as one.", "The undoped values hang on the gap, and the coefficient above all on the assumption that electrons and holes have the same relaxation time. At 600 K they hold only for a perfect crystal, since a real one's defects can outnumber so few carriers. At 300 K the gap is too wide for the sums to give them.", "The highest power factor is sought among the dopings of 10¹⁷ to 10²¹ per cm³ that give the coefficient the carriers' own sign, and leave the Fermi level within 0.5 eV of the gap. At 900 K it is still rising at one of those limits.", "The remaining notes are on the crystal's structure and ground state.", "The crystal lies 9 meV per atom above another structure of this formula, one from our own calculations in space group R3m."]}, "run_times": {"this_property": ["r²SCAN+SOC single point with band energies, 3 runs (12 atoms, 75 k-points): from 40 s (bands at 33 k-points) to 2.2 min (bands at 92 k-points) on 16 vCPUs (Intel Xeon), summing to 3.8 min.", "BoltzTraP2, band interpolation and Boltzmann transport (12 atoms, 32 bands, 112 irreducible k-points): 6 s on 4 vCPUs (AMD EPYC).", "BoltzTraP2, band interpolation and search for valleys (12 atoms, 32 bands, 112 irreducible k-points): 2 s on 4 vCPUs (AMD EPYC).", "Together these used 62 vCPU-minutes."]}}